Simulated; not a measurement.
{"formula": "Hf2ON2", "space_group": "P1", "property": "spin–orbit splittings at the band edges", "method": {"name": "r²SCAN with spin–orbit coupling", "program": "dft", "known_error": "In our tests on 11 semiconductors with no atom heavier than tellurium, r²SCAN's split-off energies were typically 5% under the measured ones (in Carrier and Wei, arXiv:cond-mat/0403409), while its gaps are usually too narrow, and its spin splittings have had only one test against measurement (Sakano et al., arXiv:1205.3005)."}, "notes": ["The bands, and so the gap, were made self-consistent with spin–orbit coupling, with no atom moved.", "Coordinates of k are in the reciprocal axes of the conventional cell.", "The remaining notes are on the crystal's structure and ground state.", "The gap in r²SCAN is typically 20 to 30% too narrow, by our tests."], "caution": "The crystal's structure or ground state is in some doubt; see the notes after the results.", "values": {"r²SCAN_gap_without_the_coupling_eV": 1.42, "r²SCAN_gap_with_the_coupling_eV": 1.41, "valence_top_at": "Γ", "conduction_bottom_at": "zone-boundary point k = (0, 0, 0.5)", "valence_spin_splitting_meV": 0, "valence_spin_splitting_coefficient_α_eV_Å": 0.07, "conduction_spin_splitting_meV": 0, "conduction_spin_splitting_coefficient_α_eV_Å": 0.07}, "structure": {"cell": {"a": 5.388, "b": 6.442, "c": 6.98, "alpha": 76.74, "beta": 89.69, "gamma": 89.96}, "sites": [["Hf", "1a", 0, 0, 0], ["Hf", "1a", 0.0111, 0.4998, -0.0018], ["Hf", "1a", 0.0634, 0.6369, 0.4534], ["Hf", "1a", 0.0675, 0.1341, 0.4571], ["Hf", "1a", 0.4953, 0.9512, 0.1951], ["Hf", "1a", 0.5134, 0.4507, 0.191], ["Hf", "1a", 0.5733, 0.8139, 0.7432], ["Hf", "1a", 0.6089, 0.3218, 0.7158], ["O", "1a", 0.3228, 0.3772, 0.4931], ["O", "1a", 0.3526, 0.0428, 0.8511], ["O", "1a", 0.3565, 0.5305, 0.8466], ["O", "1a", 0.8513, 0.9175, 0.3378], ["N", "1a", 0.2242, 0.7083, 0.1564], ["N", "1a", 0.2257, 0.2119, 0.1605], ["N", "1a", 0.3409, 0.8768, 0.4857], ["N", "1a", 0.7223, 0.7373, 0.0413], ["N", "1a", 0.7289, 0.2456, 0.0271], ["N", "1a", 0.82, 0.4028, 0.3766], ["N", "1a", 0.8445, 0.0607, 0.7147], ["N", "1a", 0.8471, 0.5818, 0.7126]], "relaxed_in": "r²SCAN", "starting_structure": "a calculated one from the Materials Project"}, "ground_state": {"method": "r²SCAN", "program": "dft", "energy_above_hull_meV_per_atom": 72, "magnetic_order": "none"}, "notes_on_the_results": {"notes": ["Without the coupling, neither edge is a threefold level that lies clear of the other bands, so no split-off energy is given.", "Spins at the valence edge: the band's two branches lie within 1 meV of each other. Near Γ they part by 2αk, with a linear coefficient α of 0.07 eV Å roughly along [1 0 0], under 0.05 roughly along [0 1 0], and next to nothing at right angles to both. The spins mix Rashba's pattern with Dresselhaus's. Their component along any one axis makes up at most 89% of their squared length, with each direction of k weighted by its splitting squared. Rashba's pattern makes up 63% of the spins' squared length, with the same weights.", "Spins at the conduction edge: the band's two branches lie within 1 meV of each other. Near the zone-boundary point k = (0, 0, 0.5) they part by 2αk, with a linear coefficient α of 0.07 eV Å roughly along [2 −1 3] and next to nothing across it. The spins keep mostly to one axis, along [0 1 0]. Their component along it makes up 93% of their squared length, with each direction of k weighted by its splitting squared. Rashba's pattern makes up 39% of the spins' squared length, with the same weights.", "The remaining notes are on the crystal's structure and ground state.", "The crystal lies 72 meV per atom above another structure of this formula, one from the Materials Project in space group P1 too but with its atoms arranged differently."]}, "run_times": {"this_property": ["r²SCAN+SOC single point with band energies (20 atoms, 48 k-points, with a search for the band edges over many further k-points): 92 s on 16 vCPUs (AMD EPYC)."]}}